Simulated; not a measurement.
{"material": "amorphous SiO₂/largely crystalline HfO₂ with an oxide layer of 50% Dy and 50% Li", "family": "dipole layers between amorphous silica and largely crystalline hafnia", "design": {"dopant": "Li", "codopant": "Dy", "share": 50}, "added_cations_1e14_per_cm2": {"Dy": 3.63, "Li": 3.63}, "method": "Learned potentials made this structure. NEP89 quenched the two films, and PET-MAD relaxed them, and then, with every mass set to 25 u, melted the middle of the stack at 5000 K, held it at 3200 K for 4.5 ps, cooled it to 1400 K in 9 ps and then to 100 K, and relaxed it. r²SCAN in our DFT code at 500 eV (PAW, Γ point, dipole correction) then relaxed it for up to 12 steps, towards 0.12 eV/Å. Atoms tagged 0 stayed where the potentials put them, and those tagged 2 moved as one body. The undoped stacks' and crystalline oxides' values were calculated beforehand in our DFT code, with the same PAW files. A threshold shift is the vacuum step of a blank, which is the same stack with a layer of HfO₂, less this stack's. The learned potential is poor for open 4f shells, so it melted Y in place of Dy, and only the DFT relaxation tells the two apart. There Dy is trivalent, with its 4f electrons held in the core, so their levels are left out of the gap.", "check_against_measurements": "This method missed its check: for six elements, differences between mean shifts were 0.32 V off, where 0.25 was allowed and predicting no change gives 0.44. That supports a large change's direction, and not its size. The other quantities are unchecked. Measured with Dy alone, in other stacks: about −0.25 V from a 1 nm cap, of which an unknown share reached the interface (Van Elshocht et al., Journal of Vacuum Science and Technology B 27, 209, 2009). No measured shift was compared for Li.", "limits": "There is no silicon channel, gate metal or fixed charge, and the layer was put at the interface by hand. The potentials have no explicit long-range electrostatics. PET-MAD's energies favour large dipoles more than r²SCAN's do, so it probably exaggerates differences between layers. The slab's free faces can set its gap. The melt's height is fixed by an assumed volume for each oxide, which the added thickness mostly repeats.", "note": "This is one small glass. Its step scatters from glass to glass by 0.6 to 1.2 V, depending on the layer, so only the mean of many is a prediction. A state's shares are as our DFT code divides it among the atoms, and another division would give other shares.", "caution": "Some of these results are doubtful; see the notes after them.", "zero_of_the_shifts": "The blank only adds HfO₂ to HfO₂, which should shift nothing, yet its vacuum step lies 0.26 ± 0.05 V from that of the stack with no layer, for an unknown cause. So the zero of these shifts is unsure by about that much, and those from the blank were mostly more negative than the measured ones.", "threshold_shift_of_all_cells_V": {"mean": -0.614, "standard_error": 0.071, "cells": 128, "mean_from_the_stack_with_no_layer": -0.349}, "r2SCAN": {"vacuum_step_hafnia_less_silica_eV": -0.859, "slab_gap_eV": 4.337, "highest_filled_state_shares": {"O": 0.93, "Si": 0.05, "Hf": 0.0, "Li": 0.02, "Dy": 0.0}, "lowest_empty_state_shares": {"O": 0.4, "Si": 0.0, "Hf": 0.6, "Li": 0.0, "Dy": 0.0}, "threshold_shift_V": 0.085, "largest_force_left_eV_per_angstrom": 0.095, "dopants": {"Dy": {"effective_coordination_number": 5.92, "oxygen_bond_angstrom": 2.279, "share_of_its_oxygens_on_Si": 0.39, "share_of_its_oxygens_on_Hf": 0.61}, "Li": {"effective_coordination_number": 3.0, "oxygen_bond_angstrom": 1.94, "share_of_its_oxygens_on_Si": 0.58, "share_of_its_oxygens_on_Hf": 0.5}}, "Si_O_Si_bridges": 43, "oxygens_on_one_Si": 10, "O_O_bonds": 0}, "structure_from_the_learned_potentials": {"cell_angstrom": [10.5, 10.5, 28.0], "elements": "O O O O O O Si O O O O Si O Si O O O O O O Si Si O O O Si O O Si Si O O Si O O O Si Si O O O Si O Si O Si O O O O O Si Si Si O O Si Si O Si O Si O Si O O O Si O O O Si O O O Hf O O O Hf Hf Hf O O O Hf Hf O O O O O O O O O O O Hf O O Hf O Hf O Hf O O Hf Hf O O Hf O O Hf Hf Hf O O O O O Hf Hf Hf O O O O O O Hf O O O Hf Hf O O Hf Hf O O O Li O Li Dy Dy Li Dy O Li O O O O Dy O", "tags": "1000110101101101010001000110101111010011010010111001100011011011001000101211222212112122121222211111122121122121211221122221211112122112111222121111111111111111", "positions_angstrom": [[10.28, 9.373, 12.377], [0.661, 9.747, 8.084], [6.392, 0.08, 5.819], [7.056, 6.276, 7.708], [6.586, 6.766, 12.912], [6.567, 4.333, 9.565], [3.548, 4.322, 8.33], [8.869, 10.355, 14.242], [1.014, 5.761, 5.461], [1.584, 9.52, 10.507], [4.62, 3.582, 11.389], [2.032, 4.522, 5.76], [5.941, 9.221, 12.817], [7.492, 8.884, 9.502], [0.21, 8.219, 5.966], [8.718, 2.035, 9.368], [8.786, 9.761, 6.808], [3.304, 5.108, 9.778], [6.623, 9.384, 8.233], [3.448, 2.837, 8.978], [7.683, 5.137, 8.639], [3.307, 7.014, 12.693], [4.848, 4.446, 7.361], [6.923, 8.059, 5.883], [3.56, 4.6, 5.108], [9.844, 6.917, 9.275], [1.905, 3.318, 11.763], [0.083, 6.417, 7.872], [2.055, 9.404, 8.925], [8.781, 2.547, 7.833], [6.635, 7.904, 10.451], [2.975, 5.492, 12.341], [2.631, 2.891, 15.848], [2.009, 3.166, 14.402], [0.452, 0.403, 5.705], [10.16, 3.932, 13.407], [10.4, 6.648, 6.262], [6.131, 1.59, 6.386], [0.23, 7.266, 10.613], [7.129, 4.041, 12.156], [1.228, 3.154, 5.311], [0.95, 3.0, 13.14], [7.602, 1.926, 6.945], [0.953, 1.858, 6.272], [2.731, 8.038, 8.591], [5.069, 4.354, 5.754], [8.885, 8.215, 9.036], [3.881, 7.207, 14.185], [6.534, 1.91, 10.84], [2.431, 1.623, 6.881], [10.278, 2.245, 7.326], [9.765, 0.35, 13.008], [8.035, 1.267, 10.597], [3.51, 1.493, 8.073], [5.62, 2.829, 5.434], [5.017, 1.381, 7.54], [5.959, 7.866, 11.934], [6.208, 3.551, 10.984], [8.871, 6.285, 5.776], [3.154, 4.283, 11.286], [0.53, 1.392, 13.214], [7.275, 6.494, 6.117], [8.783, 5.747, 9.687], [0.854, 8.523, 11.496], [2.263, 4.556, 7.372], [8.531, 4.134, 7.701], [7.759, 10.206, 10.364], [10.399, 9.663, 6.638], [6.222, 5.468, 5.362], [3.064, 0.186, 8.883], [4.366, 7.509, 11.543], [7.186, 9.444, 6.698], [0.63, 9.384, 18.86], [4.15, 10.414, 22.88], [4.386, 9.389, 18.76], [9.35, 8.217, 18.843], [9.386, 2.768, 20.878], [7.646, 7.974, 22.834], [7.652, 10.417, 22.883], [5.897, 4.015, 22.462], [5.878, 3.011, 18.734], [7.648, 1.357, 21.357], [6.15, 1.622, 17.208], [7.837, 6.865, 15.207], [4.147, 2.722, 22.83], [0.57, 0.276, 17.324], [4.152, 6.602, 21.356], [9.399, 0.238, 21.069], [2.607, 7.083, 17.262], [4.146, 5.165, 22.888], [0.68, 1.637, 19.214], [2.392, 2.761, 20.877], [0.652, 5.161, 22.892], [9.394, 8.015, 20.877], [5.901, 0.239, 21.065], [4.058, 4.184, 19.048], [7.646, 1.681, 19.283], [9.346, 1.682, 17.215], [2.347, 2.945, 18.786], [5.753, 6.888, 17.047], [7.701, 4.114, 18.589], [5.901, 9.267, 22.455], [5.895, 2.765, 20.874], [4.167, 5.619, 17.642], [7.647, 5.166, 22.892], [9.5, 3.13, 18.674], [0.784, 4.233, 18.777], [0.642, 2.719, 22.833], [9.396, 4.016, 22.467], [6.038, 8.174, 18.718], [5.9, 5.486, 21.072], [4.101, 1.644, 18.988], [7.649, 6.605, 21.362], [4.222, 6.886, 19.247], [1.916, 7.908, 12.621], [2.403, 9.264, 22.455], [0.653, 6.599, 21.36], [7.728, 0.39, 17.733], [0.661, 6.95, 15.516], [2.408, 8.011, 20.87], [7.641, 2.723, 22.835], [4.156, 7.972, 22.828], [9.4, 5.489, 21.08], [2.514, 8.443, 18.814], [4.149, 1.353, 21.355], [0.564, 5.889, 17.28], [0.662, 6.894, 19.126], [7.656, 9.453, 19.166], [9.292, 6.921, 17.314], [0.657, 7.97, 22.827], [2.512, 9.975, 17.36], [2.4, 5.483, 21.07], [9.4, 9.268, 22.46], [2.686, 4.329, 16.739], [7.611, 6.892, 19.234], [0.65, 10.41, 22.886], [7.635, 5.406, 16.835], [4.476, 0.23, 17.072], [9.625, 4.451, 16.92], [2.397, 0.235, 21.066], [0.648, 1.351, 21.36], [2.398, 4.015, 22.462], [4.279, 9.6, 15.445], [5.902, 8.014, 20.87], [9.246, 9.593, 17.195], [5.865, 2.998, 15.767], [7.572, 4.132, 15.291], [9.273, 3.12, 15.559], [8.198, 5.185, 13.504], [2.372, 8.466, 15.401], [3.723, 7.097, 9.692], [5.877, 8.116, 14.89], [0.731, 9.844, 15.546], [5.968, 0.406, 12.164], [6.323, 9.542, 16.977], [1.669, 2.069, 16.91], [5.695, 4.365, 17.119], [4.013, 2.072, 15.886], [9.501, 8.436, 15.332], [8.878, 1.256, 11.952]]}, "structure_after_r2SCAN": {"cell_angstrom": [10.5, 10.5, 28.0], "elements": "O O O O O O Si O O O O Si O Si O O O O O O Si Si O O O Si O O Si Si O O Si O O O Si Si O O O Si O Si O Si O O O O O Si Si Si O O Si Si O Si O Si O Si O O O Si O O O Si O O O Hf O O O Hf Hf Hf O O O Hf Hf O O O O O O O O O O O Hf O O Hf O Hf O Hf O O Hf Hf O O Hf O O Hf Hf Hf O O O O O Hf Hf Hf O O O O O O Hf O O O Hf Hf O O Hf Hf O O O Li O Li Dy Dy Li Dy O Li O O O O Dy O", "tags": "1000110101101101010001000110101111010011010010111001100011011011001000101211222212112122121222211111122121122121211221122221211112122112111222121111111111111111", "positions_angstrom": [[10.427, 9.422, 12.522], [0.661, 9.747, 8.084], [6.392, 0.08, 5.819], [7.056, 6.276, 7.708], [6.756, 6.908, 12.749], [6.596, 4.324, 9.559], [3.548, 4.322, 8.33], [9.057, 10.668, 14.237], [1.014, 5.761, 5.461], [1.476, 9.658, 10.487], [4.728, 3.615, 11.381], [2.032, 4.522, 5.76], [6.088, 9.356, 12.456], [7.593, 8.903, 9.428], [0.21, 8.219, 5.966], [8.719, 2.066, 9.361], [8.786, 9.761, 6.808], [3.435, 5.174, 9.729], [6.623, 9.384, 8.233], [3.448, 2.837, 8.978], [7.683, 5.137, 8.639], [3.501, 7.103, 12.569], [4.848, 4.446, 7.361], [6.923, 8.059, 5.883], [3.56, 4.6, 5.108], [9.87, 6.926, 9.274], [2.009, 3.449, 11.508], [0.083, 6.417, 7.872], [2.024, 9.439, 8.948], [8.781, 2.547, 7.833], [6.765, 7.832, 10.276], [3.164, 5.558, 12.322], [3.171, 3.262, 15.428], [2.343, 3.362, 14.061], [0.452, 0.403, 5.705], [10.415, 4.11, 13.229], [10.4, 6.648, 6.262], [6.131, 1.59, 6.386], [0.199, 7.326, 10.658], [7.252, 4.098, 12.137], [1.228, 3.154, 5.311], [1.169, 3.155, 12.924], [7.602, 1.926, 6.945], [0.953, 1.858, 6.272], [2.663, 8.042, 8.69], [5.069, 4.354, 5.754], [8.965, 8.226, 8.931], [4.231, 7.453, 13.954], [6.608, 1.911, 10.888], [2.431, 1.623, 6.881], [10.278, 2.245, 7.326], [9.955, 0.532, 12.969], [8.096, 1.257, 10.593], [3.51, 1.493, 8.073], [5.62, 2.829, 5.434], [5.017, 1.381, 7.54], [6.067, 7.925, 11.729], [6.314, 3.568, 11.002], [8.871, 6.285, 5.776], [3.308, 4.382, 11.224], [0.732, 1.563, 13.019], [7.275, 6.494, 6.117], [8.796, 5.765, 9.69], [0.913, 8.58, 11.496], [2.263, 4.556, 7.372], [8.531, 4.134, 7.701], [7.902, 10.203, 10.293], [10.399, 9.663, 6.638], [6.222, 5.468, 5.362], [3.064, 0.186, 8.883], [4.498, 7.529, 11.338], [7.186, 9.444, 6.698], [1.231, 9.816, 18.446], [4.741, 10.876, 22.445], [4.964, 9.839, 18.312], [9.926, 8.66, 18.424], [9.977, 3.229, 20.444], [8.237, 8.436, 22.4], [8.243, 10.878, 22.448], [6.488, 4.477, 22.028], [6.457, 3.424, 18.296], [8.24, 1.818, 20.923], [6.708, 2.037, 16.763], [8.379, 7.185, 14.769], [4.738, 3.183, 22.395], [1.135, 0.681, 16.898], [4.743, 7.063, 20.922], [9.99, 0.699, 20.634], [3.158, 7.496, 16.879], [4.738, 5.626, 22.453], [1.244, 2.078, 18.798], [2.983, 3.223, 20.442], [1.243, 5.623, 22.458], [9.985, 8.477, 20.442], [6.492, 0.7, 20.63], [4.61, 4.628, 18.628], [8.243, 2.1, 18.819], [9.942, 2.105, 16.763], [2.941, 3.363, 18.374], [6.313, 7.294, 16.629], [8.279, 4.534, 18.196], [6.493, 9.728, 22.02], [6.486, 3.226, 20.44], [4.718, 6.037, 17.216], [8.238, 5.628, 22.457], [10.089, 3.536, 18.239], [1.392, 4.658, 18.334], [1.233, 3.181, 22.398], [9.987, 4.478, 22.032], [6.613, 8.616, 18.289], [6.492, 5.947, 20.638], [4.686, 2.082, 18.555], [8.24, 7.066, 20.928], [4.812, 7.332, 18.815], [2.114, 7.991, 12.459], [2.994, 9.725, 22.02], [1.244, 7.06, 20.925], [8.307, 0.804, 17.245], [1.237, 7.324, 15.152], [2.999, 8.472, 20.436], [8.233, 3.184, 22.4], [4.747, 8.434, 22.393], [9.991, 5.951, 20.645], [3.107, 8.884, 18.394], [4.74, 1.814, 20.92], [1.128, 6.301, 16.898], [1.218, 7.328, 18.718], [8.216, 9.899, 18.721], [9.846, 7.345, 16.899], [1.248, 8.431, 22.392], [3.082, 10.375, 16.897], [2.992, 5.945, 20.635], [9.991, 9.729, 22.025], [3.284, 4.726, 16.239], [8.184, 7.328, 18.792], [1.241, 10.872, 22.451], [8.199, 5.813, 16.482], [5.056, 0.638, 16.606], [10.184, 4.872, 16.532], [2.988, 0.697, 20.632], [1.239, 1.813, 20.925], [2.989, 4.476, 22.028], [4.826, 10.005, 14.989], [6.493, 8.475, 20.436], [9.84, 9.995, 16.821], [6.423, 3.417, 15.323], [8.09, 4.49, 14.985], [9.79, 3.564, 15.141], [8.506, 5.449, 13.152], [2.884, 8.898, 15.06], [3.902, 7.144, 9.535], [6.368, 8.433, 14.567], [1.223, 10.253, 15.12], [5.66, 0.577, 12.071], [6.884, 9.933, 16.532], [2.285, 2.452, 16.548], [6.256, 4.781, 16.732], [4.565, 2.461, 15.38], [10.016, 8.716, 14.992], [9.046, 1.297, 11.857]]}, "notes_on_the_results": {"known_limit": "Where our DFT code holds a lanthanide's 4f shell in the core, it uses pslibrary's PAW files with an added f projector. That projector was set by agreement with VASP, so a repeat in VASP isn't wholly independent. "}, "run_times": ["melt and quench of 2 cells with the learned potential PET-MAD, 64 runs (160 atoms): 2,082 to 7,195 s each on 4 vCPUs (AMD EPYC, Intel Xeon).", "r²SCAN relaxation in our DFT code, 128 runs (160 atoms): 103 to 866 s each on 16 vCPUs (AMD EPYC, Intel Xeon).", "HSE06 single point in our DFT code, 4 runs (160 atoms): 633 to 886 s each on 16 vCPUs (AMD EPYC, Intel Xeon)."]}